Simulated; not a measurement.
{"formula": "AgMnCrCl6", "space_group": "P-31c", "property": "magnetic ground state among collinear orders", "method": {"name": "r²SCAN+U (U = 1.7 eV on Mn and 1 eV on Cr)", "program": "dft", "known_error": "On oxides and halides with a U in our tests, it told rightly whether a magnet has a net moment or is an antiferromagnet in 158 of 184, missed measured ordered moments by 0.3 μB on average, and gave an order to 10 of 11 that really have none. Its competing phases and elements may have used any of our builds. Put on one zero, their energies agreed within 0.13 meV per atom in nine of ten, but about one magnetic run in fifty ended in another state."}, "notes": ["The moments are spins alone, and a site's is that within a sphere whose radius is about 0.4 of its atom's shortest bond.", "In our tests on five chlorides and bromides, the gap in r²SCAN with a U was up to 1.5 eV too narrow."], "caution": "Some of these results are doubtful; see the notes after them.", "values": {"magnetic_order": "ferromagnetic", "kind_of_order_is_decided_in_this_method": false, "net_moment_μB_per_formula_unit": 8.0, "magnetisation_T": 0.46, "site_moments_μB": {"Mn": 4.49, "Cr": 2.78}, "list_of_orders": [{"order": "parallel spins", "energy_meV_per_magnetic_atom": 0}, {"order": "spins opposed in none of the Cr–Mn pairs at 3.64 Å and half at 5.91 Å", "energy_meV_per_magnetic_atom": 0.5}, {"order": "spins opposed in none of the Cr–Mn pairs at 3.64 Å and all at 5.91 Å", "energy_meV_per_magnetic_atom": 1.0}, {"order": "spins opposed in 1/3 of the Cr–Mn pairs at 3.64 Å and all at 5.91 Å", "energy_meV_per_magnetic_atom": 1.9}, {"order": "spins opposed in all of the Cr–Mn pairs at 3.64 Å and none at 5.91 Å", "energy_meV_per_magnetic_atom": 4.1}, {"order": "Cr opposed to Mn (spins opposed in all of the Cr–Mn pairs at 3.64 Å and all at 5.91 Å)", "energy_meV_per_magnetic_atom": 4.6}]}, "structure": {"cell": {"a": 6.308, "c": 11.823}, "sites": [["Ag", "2b", 0, 0, 0], ["Mn", "2c", "1/3", "2/3", 0.25], ["Cr", "2d", "2/3", "1/3", 0.25], ["Cl", "12i", 0.0202, 0.3669, 0.6343]], "relaxed_in": "r²SCAN+U (U = 1.7 eV on Mn and 1 eV on Cr)", "starting_structure": "a calculated one from the Alexandria database"}, "ground_state": {"method": "r²SCAN+U", "program": "dft", "energy_above_hull_meV_per_atom": 9}, "notes_on_the_results": {"notes": ["By their coarse meshes of k-points, the list's energies can be several meV off.", "The magnetic order is undecided, since the lowest states are too close to rank with confidence. One of them has opposed spins and no net moment, and the values are for another.", "This is the lowest state found from 15 collinear starts. The list's distances and energies, per Mn or Cr atom, are from rougher runs with fewer k-points, on the structure relaxed from parallel spins. With the full k-points, and relaxed only where that promised a gain, the best other state lies 0.5 meV per Mn or Cr atom higher. The gap depends on the order: in r²SCAN+U and on the same k-points, another state, with opposed spins and no net moment, has a gap that is 0.16 eV wider. In the rougher runs, an opposed order at +1.0 meV per Mn or Cr atom has a gap in r²SCAN+U that is 0.27 eV wider than parallel spins'. The list leaves out further states, from +2.1 up."]}}